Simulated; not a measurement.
{"formula": "Ba2GeO4", "space_group": "P2_1/m", "property": "phonon spectrum", "method": {"name": "harmonic phonons by finite displacements in r²SCAN", "program": "The DFT code for the forces and phonopy 4.13 for the interpolation, with our own scripts for the force constants and sums", "known_error": "In our tests of r²SCAN on insulators without moments, the highest optical frequency at Γ, without any longitudinal shift, was typically 1.3% from the measured one (91 crystals) and the entropy at 298 K 1.2% (62), with nine in ten within about 6 and 4%, but one soft polar mode was 30% too low."}, "notes": ["The force constants are from frozen waves at 8 distinct wavevectors, on a superlattice that is at least 11 Å across.", "The LO–TO splitting is from Born charges and ε∞ found by perturbation theory with r²SCAN.", "The optical frequencies at Γ are without the shift of the longitudinal modes.", "The sums over the modes are given whether or not the crystal survives to each temperature, and leave out anharmonicity and thermal expansion.", "An instability between the calculated wavevectors could be missed, as could a weak one to a uniform strain.", "The Debye temperature is that of a Debye spectrum with the same mean frequency, and can lie far from the usual one, which rests on the sound waves.", "The dispersion's lines are in the reciprocal axes of the conventional cell, and run from Γ up to the wave that doubles the primitive cell. A point with * is interpolated, which is least sure for the lowest branches, and can make a real mode imaginary. At ζ = 0 the longitudinal modes have their shift for that direction.", "Wavevectors q are in the reciprocal axes of the conventional cell.", "The remaining notes are on the crystal's structure and ground state.", "The gap in r²SCAN is typically 20 to 30% too narrow, by our tests."], "caution": "The crystal's structure or ground state is in some doubt; see the notes after the results.", "values": {"has_imaginary_modes": false, "highest_frequency_cm-1": 759, "optical_frequencies_at_gamma_cm-1": [16, 70, 72, 74, 79, 79, 81, 89, 115, 133, 137, 145, 151, 156, 161, 161, 166, 181, 201, 207, 208, 283, 307, 314, 315, 338, 347, 360, 364, 401, 440, 674, 681, 685, 687, 697, 703, 730, 733], "highest_longitudinal_frequency_at_gamma_cm-1": 759, "frequencies_at_zone_boundary_cm-1": {"q = (1/2, 0, 0)": [14, 44, 48, 49, 61, 72, 72, 79, 82, 96, 102, 115, 126, 133, 141, 142, 153, 159, 179, 182, 197, 201, 204, 204, 286, 306, 318, 333, 341, 345, 366, 395, 430, 441, 676, 680, 685, 687, 717, 726, 734, 736], "q = (1/2, 0, 1/2)": [23, 33, 37, 63, 64, 66, 72, 85, 86, 93, 102, 107, 122, 133, 139, 151, 159, 160, 168, 176, 195, 197, 198, 219, 284, 310, 317, 319, 346, 352, 382, 387, 422, 429, 679, 680, 684, 688, 712, 722, 730, 744], "q = (0, 0, 1/2)": [26, 44, 47, 50, 65, 73, 75, 80, 86, 94, 97, 106, 117, 118, 139, 152, 166, 168, 181, 183, 186, 207, 209, 214, 282, 306, 318, 319, 338, 345, 367, 382, 436, 444, 675, 684, 688, 696, 707, 727, 733, 735], "q = (0, 1/2, 1/2)": [26, 26, 65, 65, 79, 79, 90, 90, 98, 98, 114, 114, 130, 130, 138, 138, 152, 152, 160, 160, 209, 209, 214, 214, 307, 307, 322, 322, 355, 355, 378, 378, 408, 408, 678, 678, 695, 695, 724, 724, 729, 729], "q = (0, 1/2, 0)": [40, 40, 53, 53, 65, 65, 82, 82, 89, 89, 118, 118, 138, 138, 142, 142, 157, 157, 166, 166, 203, 203, 210, 210, 307, 307, 318, 318, 354, 354, 392, 392, 404, 404, 675, 675, 693, 693, 722, 722, 731, 731], "q = (1/2, 1/2, 0)": [52, 52, 60, 60, 73, 73, 77, 77, 89, 89, 121, 121, 125, 125, 137, 137, 155, 155, 176, 176, 201, 201, 214, 214, 305, 305, 335, 335, 341, 341, 387, 387, 415, 415, 677, 677, 702, 702, 722, 722, 727, 727], "q = (1/2, 1/2, 1/2)": [58, 58, 67, 67, 78, 78, 88, 88, 92, 92, 106, 106, 120, 120, 136, 136, 155, 155, 173, 173, 201, 201, 214, 214, 312, 312, 319, 319, 352, 352, 386, 386, 412, 412, 678, 678, 710, 710, 713, 713, 726, 726]}, "dispersion_cm-1": {"(ζ, 0, 0)": {"ζ = 0": [0, 0, 0, 16, 70, 72, 74, 79, 79, 85, 89, 115, 133, 138, 145, 156, 157, 161, 166, 181, 196, 207, 208, 217, 283, 307, 314, 315, 347, 359, 363, 364, 440, 451, 674, 682, 685, 687, 697, 726, 730, 755], "ζ = 1/4*": [10, 29, 30, 49, 62, 69, 74, 79, 81, 89, 104, 109, 130, 136, 142, 153, 154, 160, 167, 188, 192, 205, 206, 211, 285, 307, 316, 324, 346, 346, 362, 388, 428, 451, 675, 681, 685, 687, 705, 725, 732, 748], "ζ = 1/2": [14, 44, 48, 49, 61, 72, 72, 79, 82, 96, 102, 115, 126, 133, 141, 142, 153, 159, 179, 182, 197, 201, 204, 204, 286, 306, 318, 333, 341, 345, 366, 395, 430, 441, 676, 680, 685, 687, 717, 726, 734, 736]}, "(0, ζ, 0)": {"ζ = 0": [0, 0, 0, 28, 72, 74, 79, 79, 81, 89, 113, 115, 133, 137, 151, 152, 156, 161, 161, 166, 201, 207, 208, 208, 284, 307, 315, 338, 347, 360, 364, 386, 401, 440, 674, 681, 687, 697, 703, 730, 733, 733], "ζ = 1/4*": [20, 29, 42, 44, 67, 71, 78, 80, 87, 93, 116, 122, 130, 139, 145, 146, 154, 160, 162, 166, 200, 207, 208, 212, 294, 310, 313, 327, 352, 360, 370, 389, 400, 429, 674, 677, 691, 696, 709, 728, 732, 733], "ζ = 1/2": [40, 40, 53, 53, 65, 65, 82, 82, 89, 89, 118, 118, 138, 138, 142, 142, 157, 157, 166, 166, 203, 203, 210, 210, 307, 307, 318, 318, 354, 354, 392, 392, 404, 404, 675, 675, 693, 693, 722, 722, 731, 731]}, "(0, 0, ζ)": {"ζ = 0": [0, 0, 0, 16, 70, 72, 74, 79, 79, 83, 89, 115, 133, 145, 150, 156, 158, 161, 166, 181, 194, 207, 208, 208, 283, 307, 314, 315, 339, 347, 364, 387, 440, 444, 674, 685, 687, 697, 702, 730, 731, 736], "ζ = 1/4*": [18, 26, 31, 46, 66, 69, 72, 77, 85, 88, 92, 111, 127, 134, 141, 153, 165, 166, 171, 182, 192, 206, 209, 212, 283, 306, 316, 317, 338, 346, 365, 385, 438, 444, 674, 685, 688, 697, 705, 729, 731, 736], "ζ = 1/2": [26, 44, 47, 50, 65, 73, 75, 80, 86, 94, 97, 106, 117, 118, 139, 152, 166, 168, 181, 183, 186, 207, 209, 214, 282, 306, 318, 319, 338, 345, 367, 382, 436, 444, 675, 684, 688, 696, 707, 727, 733, 735]}}, "density_of_states": {"bin_width_cm-1": 40, "percent_of_modes": [3, 13, 13, 12, 8, 7, 0, 7, 8, 5, 5, 0, 0, 0, 0, 0, 4, 8, 7]}, "mean_frequency_cm-1": 288, "mean_frequency_by_element_cm-1": {"Ba": 97, "Ge": 292, "O": 383}, "debye_temperature_of_the_mean_frequency_K": 553, "widest_gap_cm-1": 216, "branch_groups": [{"branches": 24, "range_cm-1": [0, 224], "kinetic_energy_percent": {"Ba": 49, "O": 36, "Ge": 15}}, {"branches": 10, "range_cm-1": [282, 458], "kinetic_energy_percent": {"O": 87, "Ge": 12}}, {"branches": 8, "range_cm-1": [674, 759], "kinetic_energy_percent": {"O": 85, "Ge": 15}}], "zero_point_energy_meV_per_atom": 53.6, "vibrational_free_energy_meV_per_atom": {"50 K": 53, "100 K": 49, "200 K": 33, "298 K": 8, "600 K": -107, "1000 K": -315}, "vibrational_entropy_J_per_K_mol_atoms": {"50 K": 4.0, "100 K": 10.3, "200 K": 20.6, "298 K": 28.2, "600 K": 43.7, "1000 K": 55.9}, "isochoric_heat_capacity_J_per_K_mol_atoms": {"50 K": 6.4, "100 K": 11.9, "200 K": 17.6, "298 K": 20.4, "600 K": 23.5, "1000 K": 24.4}, "isochoric_specific_heat_at_298_K_J_per_g_K": 0.347, "mean_on_site_force_constant_N_per_m": {"Ba": 99, "Ge": 586, "O": 186}, "rms_displacement_along_one_axis_at_298_K_Å": {"Ba": 0.122, "Ge": 0.099, "O": 0.137}, "rms_displacement_along_one_axis_at_0_K_Å": {"Ba": 0.041, "Ge": 0.04, "O": 0.067}, "rms_displacement_by_axis_at_298_K_Å": {"Ba": {"a": 0.107, "b": 0.151, "c": 0.094}, "Ge": {"a": 0.091, "b": 0.104, "c": 0.092}, "O": {"a": 0.123, "b": 0.161, "c": 0.122}}}, "structure": {"cell": {"a": 5.906, "b": 6.03, "c": 7.546, "beta": 109.91}, "sites": [["Ba", "2e", 0.1846, 0.25, 0.0219], ["Ba", "2e", 0.3022, 0.25, 0.5712], ["Ge", "2e", 0.7638, 0.25, 0.211], ["O", "2e", 0.5596, 0.25, 0.3355], ["O", "2e", 0.6196, 0.25, 0.9628], ["O", "4f", 0.0413, 0.5193, 0.7292]], "relaxed_in": "r²SCAN", "starting_structure": "a calculated one from the Alexandria database"}, "ground_state": {"method": "r²SCAN", "program": "dft", "energy_above_hull_meV_per_atom": 72, "magnetic_order": "none"}, "notes_on_the_results": {"notes": ["The zone's boundary is listed only where a wave doubles the cell. The softest mode there has 86% of its kinetic energy on Ba and 11% on O, and moves the atoms mostly along b. Ba moves furthest.", "The remaining notes are on the crystal's structure and ground state.", "The crystal lies 72 meV per atom above another structure of this formula, one from the Materials Project in space group P2_1/c."]}, "run_times": {"this_property": ["r²SCAN single point, 27 runs (14 atoms, 48 k-points): 24 to 42 s each on 4 vCPUs (Intel Xeon), summing to 13 min.", "r²SCAN single point, 83 runs (28 atoms, 24 k-points): 8 to 34 s each on 16 vCPUs, summing to 24 min.", "r²SCAN DFPT permittivity and Born charges with their ground state (14 atoms, 36 k-points, further k-points of its own for the field's response): 19 s on 16 vCPUs (Intel Xeon).", "phonopy, phonon spectrum and thermal properties from given force constants (14 atoms): 3 s on 4 vCPUs (AMD EPYC).", "phonopy, phonon density of states from given force constants (14 atoms): 2 s on 4 vCPUs (AMD EPYC).", "phonopy, phonon dispersion from given force constants (14 atoms): 1 s on 4 vCPUs (Intel Xeon).", "Together these used 7.3 vCPU-hours."]}}